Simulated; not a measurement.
{"material": "amorphous Si₇₉C₂₁ at 2.390 g/cm³", "family": "covalent amorphous films", "design": {"base": "Si", "second": "C", "second_percent": 21, "third": null, "third_percent": 0, "fourth": null, "fourth_percent": 0, "packing": 99}, "nominal_atomic_percent": {"C": 21.0, "Si": 79.0}, "method": "One cell of this glass, which learned potentials quenched from the melt and DFT then relaxed. One cell's values scatter about the glass's. Springs hindered gas molecules from forming while it was hot, and where there is Si they also hinder any O from bonding to C or H. The density is an input. So fast a quench leaves far more dangling bonds than a real film has, and the composition may really crystallise or unmix. VASP then calculated the cells in r²SCAN+rVV10 at one k-point, without spin. A cell counts as relaxed if no force is over 0.15 eV/Å. A learned potential proposes how the ions follow a strain or a field, and directions in which it slides are pinned. That can leave one cell's modulus a fifth too high. The moduli are Voigt's averages, an upper bound. Neighbours are counted within 0.4 Å of the sum of their covalent radii but not across four-membered rings, and their means are over the atoms other than hydrogen. The mean bond length averages each kind of bond's median, and leaves out bonds to hydrogen. The formation energy is from the elements' crystals and molecules, whose runs had their own cutoff and k-meshes, with no correction. The electrons' responses are plain r²SCAN's. The spectrum is of independent electrons on a finer mesh, with the empty bands raised by HSE06's shift. The index is at 633 nm, from ε∞ in a finite field, with that spectrum's dispersion. A defect's absorption can pull a cell's index below √ε∞.", "check_against_measurements": {"summary": "Against measurements on deposited films, at their measured densities, this method's mean error, and its root-mean-square error in a change, were: Young's modulus 15% high and 31% (9 cases, and 4 with no value); index 31% high and 76% (10 cases, and 7 with no value); dielectric constant κ 4% low and 23% (13 cases, and 1 with no value). Over amorphous materials of all sorts, they were 1% high and 2% for 50 bond lengths, and 1% high and 13% for 53 coordination numbers. The index did no better than predicting no change. No formation energy or thermal conductivity was compared.", "properties": {"Young's modulus": {"bar": "missed, with an error in a change of 31%, against a bar of 22% and 143% for predicting no change", "least_change_taken_as_resolved": "37%"}, "dielectric constant κ": {"bar": "missed, with an error in a change of 23%, against a bar of 15% and 40% for predicting no change", "least_change_taken_as_resolved": "27%"}, "mean bond length": {"bar": "missed, with an error in a change of 2.7% among films, against a bar of 2% and 22% for predicting no change", "least_change_taken_as_resolved": "4%"}, "mean coordination number": {"bar": "missed, with an error in a change of 13% (15% among films), against a bar of 10% and 69% for predicting no change", "least_change_taken_as_resolved": "17%"}}, "failed": {"refractive index": "an error in a change of 76%, against a bar of 3.5% and 18% for predicting no change"}}, "atoms_in_the_cell": {"C": 21, "Si": 79}, "density_g_per_cm3": 2.39, "youngs_modulus_gpa": 140.311, "mean_coordination": 3.92, "mean_bond_length_angstrom": 2.188, "formation_energy_ev_per_atom": 0.226, "pressure_gpa": -3.5, "bulk_modulus_gpa": 73.19, "shear_modulus_gpa": 59.43, "hse06_gap_between_levels_at_gamma_ev": 0.184, "failures": ["It gave no response to a field. Its gap in r²SCAN is under 0.25 eV, which is too narrow for a finite field."], "structure_from_the_learned_potential": {"cubic_cell_side_angstrom": 11.974, "positions_angstrom": {"C": [[4.071, 11.538, 0.59], [2.285, 6.412, 5.248], [6.483, 6.561, 11.698], [5.431, 6.671, 5.623], [4.078, 5.182, 3.536], [6.191, 9.428, 10.787], [6.617, 7.234, 8.479], [3.399, 7.73, 7.73], [4.397, 8.393, 0.905], [1.278, 7.267, 9.926], [4.099, 8.517, 3.6], [2.549, 4.31, 10.442], [3.256, 9.598, 10.27], [11.428, 5.073, 10.577], [8.034, 4.368, 0.659], [4.259, 6.724, 10.37], [4.089, 5.181, 7.866], [5.936, 3.885, 10.115], [0.985, 5.258, 7.831], [10.719, 8.126, 10.748], [8.706, 5.464, 9.899]], "Si": [[5.989, 7.564, 10.23], [6.711, 3.733, 1.862], [10.902, 0.846, 5.791], [0.546, 8.114, 11.423], [10.057, 6.378, 10.948], [2.25, 4.94, 4.014], [11.078, 2.554, 4.188], [6.653, 3.729, 8.301], [6.262, 10.496, 9.221], [9.495, 11.903, 10.848], [7.869, 5.799, 8.243], [8.884, 8.224, 5.204], [7.5, 0.526, 9.528], [6.503, 8.293, 5.521], [1.138, 7.398, 1.6], [4.419, 4.698, 1.705], [11.307, 1.218, 10.086], [5.586, 8.462, 2.371], [8.901, 11.616, 5.348], [3.941, 6.885, 4.456], [6.77, 1.601, 1.044], [4.528, 9.785, 11.635], [2.871, 0.661, 9.183], [10.658, 2.378, 8.052], [9.107, 5.857, 1.128], [0.691, 5.192, 2.147], [6.034, 2.024, 10.776], [1.124, 5.363, 9.778], [1.293, 3.033, 4.934], [5.416, 4.818, 4.944], [11.217, 1.414, 2.025], [0.51, 2.12, 0.086], [4.65, 6.643, 0.222], [1.607, 10.177, 11.056], [5.321, 0.058, 2.006], [0.429, 11.436, 2.582], [4.681, 9.737, 4.962], [8.874, 10.07, 3.534], [10.716, 9.801, 2.099], [11.487, 7.837, 3.247], [1.117, 9.666, 6.162], [4.155, 4.922, 9.751], [9.99, 4.015, 9.864], [9.109, 1.054, 0.905], [9.262, 9.826, 6.965], [9.404, 6.037, 6.349], [3.305, 9.426, 6.93], [0.825, 11.599, 4.921], [0.743, 11.569, 9.367], [3.905, 1.123, 11.306], [6.935, 10.349, 2.207], [2.875, 2.137, 7.371], [0.842, 3.456, 7.255], [7.579, 9.434, 0.138], [11.55, 4.179, 0.25], [8.04, 1.92, 7.669], [4.699, 3.688, 6.969], [10.484, 5.75, 2.966], [3.01, 7.842, 9.589], [4.877, 0.195, 4.427], [3.939, 10.65, 8.824], [9.505, 4.378, 4.616], [7.347, 7.343, 1.161], [2.989, 8.76, 2.072], [11.686, 7.992, 9.047], [9.393, 3.216, 0.114], [7.3, 3.506, 4.181], [7.151, 8.919, 7.723], [2.339, 10.897, 1.213], [11.581, 6.453, 7.209], [2.678, 1.067, 5.261], [7.109, 1.288, 5.395], [2.731, 3.194, 11.875], [11.577, 10.017, 7.901], [5.03, 6.756, 7.467], [7.223, 4.996, 11.059], [0.719, 7.519, 5.331], [2.562, 6.078, 7.139], [9.883, 9.618, 11.64]]}}, "structure_relaxed_by_dft": {"cubic_cell_side_angstrom": 11.974, "positions_angstrom": {"C": [[4.076, 11.533, 0.607], [2.274, 6.431, 5.243], [6.502, 6.564, 11.707], [5.447, 6.68, 5.633], [4.095, 5.187, 3.564], [6.2, 9.428, 10.801], [6.613, 7.261, 8.485], [3.398, 7.743, 7.732], [4.423, 8.38, 0.913], [1.272, 7.255, 9.911], [4.102, 8.533, 3.61], [2.53, 4.29, 10.396], [3.255, 9.582, 10.281], [11.414, 5.045, 10.556], [8.041, 4.354, 0.645], [4.255, 6.715, 10.383], [4.077, 5.199, 7.87], [5.929, 3.885, 10.106], [0.97, 5.281, 7.805], [10.708, 8.116, 10.736], [8.697, 5.442, 9.874]], "Si": [[5.987, 7.564, 10.239], [6.718, 3.748, 1.864], [10.862, 0.876, 5.742], [0.539, 8.081, 11.432], [10.048, 6.367, 10.919], [2.254, 4.944, 4.019], [11.079, 2.595, 4.143], [6.629, 3.744, 8.286], [6.255, 10.502, 9.232], [9.493, 11.891, 10.849], [7.853, 5.816, 8.226], [8.868, 8.238, 5.194], [7.497, 0.513, 9.559], [6.508, 8.316, 5.544], [1.149, 7.362, 1.602], [4.485, 4.757, 1.752], [11.302, 1.185, 10.073], [5.614, 8.47, 2.393], [8.871, 11.602, 5.381], [3.94, 6.905, 4.475], [6.776, 1.605, 1.071], [4.535, 9.767, 11.644], [2.878, 0.653, 9.199], [10.749, 2.353, 8.018], [9.123, 5.855, 1.104], [0.722, 5.146, 2.14], [6.032, 2.03, 10.796], [1.1, 5.358, 9.744], [1.294, 3.041, 4.921], [5.433, 4.821, 4.964], [11.207, 1.394, 2.021], [0.492, 2.061, 0.052], [4.668, 6.65, 0.225], [1.599, 10.142, 11.086], [5.332, 0.063, 2.029], [0.441, 11.449, 2.608], [4.677, 9.755, 4.979], [8.891, 10.094, 3.54], [10.731, 9.821, 2.093], [11.494, 7.861, 3.213], [1.124, 9.688, 6.17], [4.153, 4.931, 9.742], [9.962, 3.979, 9.851], [9.095, 1.034, 0.911], [9.301, 9.805, 6.988], [9.392, 6.044, 6.323], [3.308, 9.443, 6.927], [0.822, 11.625, 4.958], [0.757, 11.543, 9.418], [3.92, 1.092, 11.315], [6.934, 10.361, 2.234], [2.881, 2.138, 7.407], [0.87, 3.468, 7.232], [7.573, 9.441, 0.172], [11.557, 4.131, 0.227], [7.942, 1.903, 7.666], [4.674, 3.697, 6.957], [10.513, 5.757, 2.936], [3.007, 7.831, 9.595], [4.837, 0.203, 4.43], [3.94, 10.646, 8.83], [9.507, 4.395, 4.569], [7.373, 7.344, 1.185], [2.993, 8.726, 2.067], [11.692, 8.004, 9.039], [9.387, 3.185, 0.095], [7.308, 3.529, 4.175], [7.173, 8.957, 7.745], [2.335, 10.87, 1.237], [11.562, 6.478, 7.184], [2.67, 1.089, 5.279], [7.099, 1.29, 5.376], [2.666, 3.131, 11.8], [11.613, 10.034, 7.926], [5.025, 6.775, 7.476], [7.214, 4.994, 11.058], [0.711, 7.55, 5.314], [2.557, 6.102, 7.13], [9.869, 9.611, 11.64]]}}, "run_times": ["melt and quenches on learned NEPs in LAMMPS, and an anneal on PET-MAD-S 1.6, 6 runs (100 atoms): 3,380 to 8,695 s each on 4 vCPUs (AMD EPYC).", "r²SCAN+rVV10 relaxation in VASP, 6 runs (100 atoms): 444 to 670 s each on 16 vCPUs (AMD EPYC, Intel Xeon).", "r²SCAN response to a field in VASP, with no result, 3 runs: 85 to 135 s each on 16 vCPUs (AMD EPYC).", "r²SCAN+rVV10 elastic constants in VASP, 6 runs (100 atoms): 587 to 1,336 s each on 16 vCPUs (AMD EPYC, Intel Xeon).", "HSE06 levels in VASP, 4 runs (100 atoms): 150 to 177 s each on 16 vCPUs (AMD EPYC).", "r²SCAN optical spectrum in VASP, 4 runs (100 atoms): 407 to 1,300 s each on 16 vCPUs (AMD EPYC).", "r²SCAN response to a field in VASP (100 atoms): 2,053 s on 16 vCPUs (Intel Xeon).", "r²SCAN+rVV10 force constants in VASP (100 atoms): 969 s on 16 vCPUs (Intel Xeon)."]}